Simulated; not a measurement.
{"formula": "ScZrC", "space_group": "C2/m", "property": "relaxed structure and formation energy", "method": {"name": "r²SCAN", "program": "our DFT code", "known_error": "On alloys and other crystals with few anions or none in our tests, it missed measured formation enthalpies by 0.05 eV per atom and volumes by 1.5% on average. Its competing phases and elements may have used any of our builds. Put on one zero, their energies agreed within 0.13 meV per atom in nine of ten, but about one magnetic run in fifty ended in another state."}, "notes": ["A learned potential took the relaxation's first steps, and DFT finished it. No distortion of lower symmetry was looked for, except any that an order of spins or orbitals brings, so the crystal may be unstable against one.", "The hull is built from a list of measured and predicted phases of these elements, in the same method. Most of those were relaxed by a learned potential and then loosely by DFT, which in a few left the potential's cell as it was.", "In our tests the cohesive energies of 22 transition metals missed by 0.4 eV per atom on average, and a compound carries its elements' errors in proportion.", "The states at the Fermi level are averaged over about 0.1 eV.", "A label such as C1 counts that element's sites, in the structure's order.", "Our list of phases has no other structure of this formula, so none was compared."], "values": {"formation_energy_eV_per_atom": -0.642, "energy_above_hull_meV_per_atom": 50, "cohesive_energy_eV_per_atom": 6.42, "band_gap_eV": 0.0, "states_at_fermi_level_per_eV_per_atom": 0.64, "unenhanced_sommerfeld_coefficient_mJ_per_K2_per_mol_of_atoms": 1.51, "density_g_per_cm3": 4.71, "volume_Å3_per_atom": 17.43, "magnetic_order": "none", "dimensions_of_bonding": 3, "is_polar": false, "nearest_neighbours_Å": {"Zr–C": 2.27, "Sc–C": 2.29}, "neighbours": {"Sc": "3 C (2 at 2.29 and 1 at 2.31 Å), 7 Zr at 3.15 to 3.54 Å and 5 Sc (1 at 3.15, 2 at 3.33 and 2 at 3.48 Å)", "Zr": "3 C (1 at 2.27 and 2 at 2.29 Å), 7 Sc at 3.15 to 3.54 Å and 5 Zr (1 at 3.15, 2 at 3.33 and 2 at 3.54 Å)", "C1": "4 Zr at 2.29 Å and 2 Sc at 2.31 Å [CZr₄Sc₂ octahedron, angles 86 to 94°]", "C2": "2 Zr at 2.27 Å and 4 Sc at 2.29 Å [CZr₂Sc₄ octahedron, angles 87 to 93°]"}, "lowest_mixture_of_other_formulas": [{"formula": "Zr6C5", "space_group": "C2/m", "share_of_atoms": 0.611, "formation_energy_eV_per_atom": -0.975, "structure_is_from": "Alexandria"}, {"formula": "Sc", "share_of_atoms": 0.222}, {"formula": "Sc2C", "space_group": "R-3m", "share_of_atoms": 0.167, "formation_energy_eV_per_atom": -0.579, "structure_is_by_analogy": true}], "energy_above_that_mixture_meV_per_atom": 50}, "structure": {"cell": {"a": 11.074, "b": 3.329, "c": 5.769, "beta": 100.45}, "sites": [["Sc", "4i", 0.1158, 0, 0.3762], ["Zr", "4i", 0.3868, 0, 0.1304], ["C", "2a", 0, 0, 0], ["C", "2d", 0, 0.5, 0.5]], "relaxed_in": "r²SCAN", "before_relaxation": {"source": "a calculated one from the Alexandria database", "space_group": "C2/m", "cell": {"a": 11.069, "b": 3.333, "c": 5.785, "beta": 100.33}, "sites": [["Sc", "4i", 0.1162, 0, 0.3758], ["Zr", "4i", 0.3861, 0, 0.1306], ["C", "2a", 0, 0, 0], ["C", "2d", 0, 0.5, 0.5]]}}, "repeats": [{"of": "relaxation and ground state", "report": ["VASP relaxed ScZrC again in r²SCAN, from our DFT code's structure but with its own starting spins, with VASP's own PAW files and energies of the elements. Our DFT code's values are in brackets.", "It has space group C2/m, with a = 11.073 Å (11.074 Å), b = 3.330 Å (3.329 Å), c = 5.768 Å (5.769 Å), β = 100.56° (100.45°), and no atom shifted by more than 0.004 Å within the cell.", "Formation energy: −0.640 eV per atom (−0.642).", "Volume: 17.42 Å³ per atom (17.43).", "Gap: 0.00 eV (0.00)."], "run_times": {"this_calculation": ["The learned potential PET-OMat, finite-difference Hessian to precondition DFT's relaxation (6 atoms): 9 s on 4 vCPUs (AMD EPYC)."]}}], "notes_on_the_results": {"notes": ["Through its 3 C, Sc shares edges with 1 Sc and 2 Zr, and corners with 5 Sc (Sc–C–Sc 93 to 180°) and 4 Zr. Through its 3 C, Zr shares edges with 2 Sc and 1 Zr, and corners with 4 Sc and 5 Zr (Zr–C–Zr 93 to 180°).", "The formation energy is relative to hcp Sc (ferromagnetic in r²SCAN, unlike the real metal; the moments lower that metal by about 40 meV per Sc atom), ω-Zr (lower in r²SCAN than its usual form) and graphite.", "No lower state came from starting with parallel or opposed spins."]}, "run_times": {"relaxation_and_ground_state": ["The learned potential PET-MAD, first guess at the structure, which DFT may not use (6 atoms): 15 s on 4 vCPUs (AMD EPYC).", "Our DFT code, r²SCAN single point, 8 runs (6 atoms): from 6 s (324 k-points, light settings) to 23 s (324 k-points, spin-polarised, light settings) on 4 vCPUs (AMD EPYC), summing to 1.8 min.", "Our DFT code, r²SCAN single point, 4 runs (12 atoms, spin-polarised, light settings): from 11 s (162 k-points) to 19 s (192 k-points) on 16 vCPUs (AMD EPYC), summing to 57 s.", "Our DFT code, r²SCAN relaxation (6 atoms, 432 k-points, 6 steps): 11 s on 16 vCPUs (AMD EPYC).", "Our DFT code, r²SCAN single point with band energies (6 atoms, 432 k-points, bands at 551 k-points): 9 s on 16 vCPUs (AMD EPYC).", "Together these used 29 vCPU-minutes."]}}